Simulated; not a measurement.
{"formula": "KHg2RhF8", "space_group": "P2/m", "property": "orbital make-up of the electronic states", "method": {"name": "r²SCAN, with Löwdin's projections of the states", "program": "our DFT code", "known_error": "In our tests on 61 crystals, our DFT code and VASP agreed within 0.05 eV on a centre and 1 point on a share nine times in ten, but another choice of orbitals often changes a share by 10 to 60% of itself, and typically moves a centre by 0.1 eV, or by 0.3 for an early metal's d and 0.7 for a metal's p."}, "notes": ["Our DFT code projects the states on free atoms' orbitals, made orthogonal by Löwdin's method, and our own script averages over energy, so counts and shares are approximate.", "A shell's centre is the mean energy of the middle 80% of its filled states, over all its element's atoms, and its marks are the means around their 10% and 90% points. Its count includes its share of the bonds, so a formally empty shell has one too.", "What a shell has below the lowest energy that is counted, as in the 2s bands of N, O and F, is left out, so its count can be short.", "Energies are from the valence-band top, and states are counted down to −12 eV, or −17 for K 3p and Hg 5d. A shell may have gaps between its marks, so its centre is a mean and needn't be a level. Weight in a distant band can pull a mark far out, and the centre too.", "The shares of the highest filled and the lowest empty state are means over any states that are degenerate with them. Those within 0.3 eV can differ, since a flatter band nearby can outweigh that state.", "These states are calculated without spin–orbit coupling, which would split Hg 5d."], "caution": "Some of these results are doubtful; see the notes after them.", "values": {"filled_shells": {"K 3p": {"electrons_per_atom": 6.0, "centre_eV": -11.25, "lower_mark_eV": -11.4, "upper_mark_eV": -11.2}, "Hg 5d": {"electrons_per_atom": 9.9, "centre_eV": -5.39, "lower_mark_eV": -6.6, "upper_mark_eV": -3.0}, "Rh 4d": {"electrons_per_atom": 7.0, "centre_eV": -1.87, "lower_mark_eV": -6.2, "upper_mark_eV": -0.1}, "F 2p": {"electrons_per_atom": 5.6, "centre_eV": -4.07, "lower_mark_eV": -6.4, "upper_mark_eV": -2.3}}, "shares_within_0.3_eV_of_the_valence_band_top_percent": {"Rh 4d": 73, "F 2p": 24, "Hg 5d": 1, "the rest": 2}, "shares_within_0.3_eV_of_the_conduction_band_bottom_percent": {"F 2p": 17, "Rh 4d": 6, "Hg 5d": 1, "the rest": 76}, "shares_of_the_highest_filled_state_percent": {"Rh 4d": 74, "F 2p": 23, "Hg 5d": 1, "the rest": 2}, "shares_of_the_lowest_empty_state_percent": {"F 2p": 15, "Rh 4d": 8, "Hg 5d": 1, "the rest": 76}}, "structure": {"cell": {"a": 4.339, "b": 7.461, "c": 5.439, "beta": 102.7}, "sites": [["K", "1a", 0, 0, 0], ["Hg", "2l", 0.5, 0.2504, 0.5], ["Rh", "1b", 0, 0.5, 0], ["F", "2m", 0.4321, 0, 0.7212], ["F", "2n", 0.4256, 0.5, 0.2242], ["F", "4o", 0.0483, 0.305, 0.7628]], "relaxed_in": "r²SCAN", "starting_structure": "a calculated one from the Alexandria database"}, "ground_state": {"method": "r²SCAN", "program": "our DFT code", "energy_above_hull_meV_per_atom": 42, "magnetic_order": "none"}, "notes_on_the_results": {"notes": ["The highest energy at which K 3p holds most of the states is −11.14 eV, and the next band begins 3.90 eV above that.", "The rest of the states lies in shells that aren't named, such as most elements' outer s, or in no orbital, as between the atoms. At the conduction-band bottom it is so large that the named shells are a poor description. Most metals' empty p shells aren't projected on, so their neighbours' counts and shares take in part of that weight.", "The remaining notes are on the crystal's structure and ground state.", "In our tests on compounds of Rh, Ir, Pd, Pt or Au with oxygen or a halogen, so narrow a gap in r²SCAN was typically 45 to 65% narrower than HSE06's, which may itself be too wide."]}, "run_times": {"this_property": ["Our DFT code, r²SCAN single point with density of states (12 atoms, 120 k-points, 1,144-point k-mesh for the density of states): 45 s on 16 vCPUs (Intel Xeon)."]}}